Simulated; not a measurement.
{"defect": "a vacancy of Ga", "place": "6.2 Å into the GaN from interface 1, the Ga face, (0001), of GaN under Al₀.₅Ga₀.₅N", "stack": "Al₀.₅Ga₀.₅N on GaN(0001)", "series": ["the Ga vacancy in a stack of Al₀.₅Ga₀.₅N on GaN(0001), by its depth at interface 1, the Ga face, (0001), of GaN under Al₀.₅Ga₀.₅N", "the Ga vacancy in a stack of Al₀.₅Ga₀.₅N on GaN(0001), by its depth at interface 2, the N face, (000-1), of GaN against Al₀.₅Ga₀.₅N"], "model": "The clean cell has 320 atoms and is 12.7 × 11.0 Å in the plane. It repeats 13 Å of GaN and 13 Å of Al₀.₅Ga₀.₅N, with no vacuum. The cell is a coherent (0001) superlattice of 13 Å of GaN and 13 Å of Al₀.₅Ga₀.₅N, with GaN's r²SCAN lattice constant in the plane (a = 3.184 Å). The Al₀.₅Ga₀.₅N is stretched by 1.3%. An alloy is ordered, so that each site's four neighbours have their sublattice's mean composition, and its band edges differ somewhat from a random one's. The stack has no carriers to screen its interfaces' polarisation charges, so each layer has a field, and there is no electron gas. It was built from the ideal lattices, and r²SCAN relaxed its atoms and its period.", "method": "Plane-wave PAW DFT in our DFT code, with waves that fade out about a cutoff of 510 eV and end at 561, the one k-point (¼, ¼, ¼) and 0.01 eV of Gaussian smearing. The meta-GGA r²SCAN and the screened hybrid HSE06 each relaxed all the atoms, at a fixed lattice. The learned potential PET-MAD, which knows no charge, relaxed 86 starts near this site and proposed 32 forms. Rough neutral single points, and then the relaxed states' orbitals, suggested which charges could be stable with the Fermi level between about -0.2 and 3.5 eV on HSE06's scale below. No charge past ±4 was tried, nor past ±2 in a cell that differs from the clean one only by an O atom or an added H. r²SCAN relaxed the likeliest forms, and some that were built by rule, with the charge +4, +3, +2, +1, 0, −1, −2 or −3. In each charge that it held, it also relaxed any new form among the lowest two that another learned potential found from those forms and 32 or more distortions. That search had two rounds, whose starts and forms are counted together, repeats included. The second had more and other distortions, and handed up to twice as many forms to r²SCAN. HSE06 relaxed the lowest of them and further starts, with the charge +4, +3, +2, +1, 0, −1, −2 or −3. Each charge's lowest state was then solved again, in every functional, with a free spin and a search for lower electronic states. A charge counts only if it stays at the defect. Its periodic images are removed by this study's own solution of Komsa and Pasquarello's model, with a Gaussian charge and a fitted dipole between layers of calculated permittivity, lined up at the far atoms. As a check, HSE06 relaxed each state again in a cell of twice the area, without that search. A layer's band edges are calculated apart, in the same functional on a k-mesh, and lined up by the potential at its inner atoms. They are the bulk material's, and lack a thin layer's confinement, though a monolayer's are those of the lone sheet. A crystal's have r²SCAN's shift from spin–orbit coupling, which nothing else has, and a glass's lie in the tails of its bands. No energy has vibrations or temperature.", "known_errors": "Against 10 measured levels of dangling bonds at Si and SiC under SiO₂, HSE06 was 0.58 eV off on average (28% of the gap). That failed our check, as it did no better between like cases than predicting no change. On Si its +1/0 levels were on average 0.31 eV too low (28%), and its 0/−1 levels 0.13 eV too high (12%). On SiC those of a C adatom over a second-layer C, which may not be the measured centre, were 2.01 eV too high (62%). Against 46 measured levels of main-group defects in bulk crystals, placed in the middle of such stacks' channels, HSE06 gave a value for 43, and was 0.13 eV off on average (7% of the gap). That missed our marks, but beat predicting no change between like cases. Against 24 measured levels of transition metals placed likewise, HSE06 was 0.18 eV off on average (13% of the gap). That passed our check. Against 7 measured valence offsets of heterojunctions, HSE06 was 0.12 eV off on average (23% of their size). That missed our marks, but beat predicting no change between like cases. HSE06's isotropic hyperfine couplings were a median of 22% from 9 measured ones. That missed our marks, but beat predicting no change between like cases. A 4×4 k-mesh moved r²SCAN's formation energies of seven defects by up to 0.03 eV (about 1%) in a stack on Si that is 12 Å wide, and a Si vacancy's by 0.18 eV (about 5%) in one of 11 Å. The search for forms had one round unless the method says two, and it can miss a lower one, above all in a glass. After one round, a harder search put some charge over 0.1 eV lower in r²SCAN in 18 of 70 random defects, by 0.55 eV on average (19% of those formation energies) and up to 1.3. After two, a third round did so in 8 of 50 others, by 0.47 eV on average (23% of those formation energies) and up to 1.0. A state with fewer than two unpaired electrons had our DFT code's light search for lower electronic states, and its standard one lowered none of 180 such states. In 139 defects, VASP's r²SCAN levels on the same structures differed by 0.02 eV on average (0.8% of the first layer's HSE06 gap).", "notes": ["In HSE06's charge +4, +3 and +2 a neighbouring N has moved into the vacant site and left its own, which makes another defect. So a level between such a charge and another joins two different defects.", "In charge +4 and +3 the atoms ended in different forms in HSE06 and r²SCAN, so part of their difference is one of structure.", "HSE06's charge +1 has opposed spins, and is a broken-symmetry state."], "conventions": "Edges, levels and orbitals count from each functional's own valence edge of GaN, where that layer comes nearest to the defect. A formation energy has the Fermi level there, and exchanges atoms with α-Ga. A solid element has its r²SCAN structure, a dense k-mesh, and no spin unless it's Cr, Mn, Fe, Co or Ni. A hybrid's energy for a metal is a doubtful zero, as the program often warned there of an unstable state, and its search lowered Co and Ni by 0.1 to 0.3 eV an atom. Atoms keep their numbers in the clean stack. The near atoms' places count from the defect's centre, with z across the layers. Each is at its periodic image nearest that, so a bond may cross the cell's edge. An IAO charge is an atom's charge in our DFT code's intrinsic atomic orbitals. A distortion includes any shift of whole layers against each other, which so small a cell can exaggerate.", "the_site_in_the_clean_stack_in_HSE06": {"atoms": [{"atom": "Ga89", "bonds_angstrom": ["N 1.944", "N 1.944", "N 1.944", "N 1.958"], "bond_angles_degrees": [109.0, 109.0, 109.1, 109.9, 109.9, 110.0], "iao_charge": 0.85}], "distances_between_its_neighbours_angstrom": [3.18, 3.18, 3.18, 3.18, 3.18, 3.18]}, "band_edges_eV": {"HSE06": {"GaN": {"valence": 0.0, "conduction": 3.21}, "Al₀.₅Ga₀.₅N": {"valence": -0.47, "conduction": 3.67}}, "HISS": {"GaN": {"valence": 0.0, "conduction": 4.06}, "Al₀.₅Ga₀.₅N": {"valence": -0.53, "conduction": 4.53}}, "TASK": {"GaN": {"valence": 0.0, "conduction": 3.11}, "Al₀.₅Ga₀.₅N": {"valence": -0.5, "conduction": 3.67}}, "r²SCAN": {"GaN": {"valence": 0.0, "conduction": 2.36}, "Al₀.₅Ga₀.₅N": {"valence": -0.46, "conduction": 2.89}}, "G₀W₀ from HSE06, in the bulk crystal, on HSE06's scale, with no like correction to the defect's levels": {"known_error": "G₀W₀'s edges aren't shown to be better than the hybrids'. It has no vertex terms or vibrations, its gap of Si is 1.41 eV, or 26% over the 1.12 measured at room temperature, and a start from r²SCAN made seven crystals' gaps 6 to 15% narrower.", "GaN": {"valence": -0.8, "conduction": 3.11}, "Al₀.₅Ga₀.₅N": {"valence": -1.34, "conduction": 3.65}}}, "lowest held charges as the Fermi level rises through the gap of GaN": {"HSE06": ["+4", "+3", "0", "−1", "−2", "−3"], "HISS": ["+4", "+3", "+1", "0", "−1", "−2", "−3"], "TASK": ["+3", "0", "−1", "−2", "−3"], "r²SCAN": ["+3", "0", "−1", "−2", "−3"]}, "charge_transition_levels": [{"charges": "+4/+3", "eV": {"HSE06": 0.18, "HISS": 0.54, "TASK": -0.4, "r²SCAN": -0.42}, "against GaN": {"in the gap": ["HSE06", "HISS"], "under the valence edge": ["TASK", "r²SCAN"]}, "in_HSE06": {"both_charges_can_be_the_lowest": true, "mass_weighted_distortion_angstrom_root_u": 2.0, "from the edges of GaN, eV": {"over_valence": 0.18, "under_conduction": 3.03}, "from the edges of Al₀.₅Ga₀.₅N, eV": {"over_valence": 0.65, "under_conduction": 3.5}, "at the fixed atoms of charge +4": {"vertical_level_eV": 1.23, "relaxation_energy_eV": 1.06}, "at the fixed atoms of charge +3": {"vertical_level_eV": -0.64}, "eV in a cell of twice the area": 0.15}}, {"charges": "+3/+2", "eV": {"HSE06": 0.93, "HISS": 1.39, "TASK": 0.45, "r²SCAN": 0.35}, "against GaN": {"in the gap": ["HSE06", "HISS", "TASK", "r²SCAN"]}, "in_HSE06": {"both_charges_can_be_the_lowest": false, "mass_weighted_distortion_angstrom_root_u": 13.5, "note": "The two charges differ in their bonds, so the distortion and any relaxation energy include that rebonding, which may have a barrier.", "from the edges of GaN, eV": {"over_valence": 0.93, "under_conduction": 2.29}, "from the edges of Al₀.₅Ga₀.₅N, eV": {"over_valence": 1.4, "under_conduction": 2.75}, "at the fixed atoms of charge +3": {"vertical_level_eV": 2.17, "relaxation_energy_eV": 1.24}, "at the fixed atoms of charge +2": {"vertical_level_eV": -0.2, "relaxation_energy_eV": 1.13}, "eV in a cell of twice the area": 0.88}}, {"charges": "+3/0", "eV": {"HSE06": 0.87, "HISS": 1.01, "TASK": 0.07, "r²SCAN": 0.13}, "against GaN": {"in the gap": ["HSE06", "HISS", "TASK", "r²SCAN"]}, "in_HSE06": {"both_charges_can_be_the_lowest": true, "mass_weighted_distortion_angstrom_root_u": 11.8, "note": "The two charges differ in their bonds, so the distortion and any relaxation energy include that rebonding, which may have a barrier.", "from the edges of GaN, eV": {"over_valence": 0.87, "under_conduction": 2.34}, "from the edges of Al₀.₅Ga₀.₅N, eV": {"over_valence": 1.34, "under_conduction": 2.81}, "eV in a cell of twice the area": 0.84}}, {"charges": "+2/+1", "eV": {"HSE06": 0.97, "HISS": 0.36, "TASK": -0.29, "r²SCAN": -0.02}, "against GaN": {"in the gap": ["HSE06", "HISS"], "under the valence edge": ["TASK", "r²SCAN"]}, "in_HSE06": {"both_charges_can_be_the_lowest": false, "mass_weighted_distortion_angstrom_root_u": 12.0, "note": "The two charges differ in their bonds, so the distortion and any relaxation energy include that rebonding, which may have a barrier.", "from the edges of GaN, eV": {"over_valence": 0.97, "under_conduction": 2.24}, "from the edges of Al₀.₅Ga₀.₅N, eV": {"over_valence": 1.45, "under_conduction": 2.7}, "at the fixed atoms of charge +2": {"vertical_level_eV": 2.0, "relaxation_energy_eV": 1.03}, "eV in a cell of twice the area": 0.94}}, {"charges": "+1/0", "eV": {"HSE06": 0.7, "HISS": 1.27, "TASK": 0.06, "r²SCAN": 0.05}, "against GaN": {"in the gap": ["HSE06", "HISS", "TASK", "r²SCAN"]}, "in_HSE06": {"both_charges_can_be_the_lowest": false, "mass_weighted_distortion_angstrom_root_u": 1.8, "from the edges of GaN, eV": {"over_valence": 0.7, "under_conduction": 2.51}, "from the edges of Al₀.₅Ga₀.₅N, eV": {"over_valence": 1.17, "under_conduction": 2.97}, "at the fixed atoms of charge +1": {"vertical_level_eV": 1.07, "relaxation_energy_eV": 0.37}, "at the fixed atoms of charge 0": {"vertical_level_eV": 0.24, "relaxation_energy_eV": 0.46}, "eV in a cell of twice the area": 0.7}}, {"charges": "0/−1", "eV": {"HSE06": 1.39, "HISS": 1.8, "TASK": 0.88, "r²SCAN": 0.94}, "against GaN": {"in the gap": ["HSE06", "HISS", "TASK", "r²SCAN"]}, "in_HSE06": {"both_charges_can_be_the_lowest": true, "mass_weighted_distortion_angstrom_root_u": 1.7, "from the edges of GaN, eV": {"over_valence": 1.39, "under_conduction": 1.82}, "from the edges of Al₀.₅Ga₀.₅N, eV": {"over_valence": 1.87, "under_conduction": 2.28}, "at the fixed atoms of charge 0": {"vertical_level_eV": 1.84, "relaxation_energy_eV": 0.45}, "at the fixed atoms of charge −1": {"vertical_level_eV": 0.91, "relaxation_energy_eV": 0.48}, "eV in a cell of twice the area": 1.42}}, {"charges": "−1/−2", "eV": {"HSE06": 1.82, "HISS": 2.28, "TASK": 1.32, "r²SCAN": 1.34}, "against GaN": {"in the gap": ["HSE06", "HISS", "TASK", "r²SCAN"]}, "in_HSE06": {"both_charges_can_be_the_lowest": true, "mass_weighted_distortion_angstrom_root_u": 1.8, "from the edges of GaN, eV": {"over_valence": 1.82, "under_conduction": 1.39}, "from the edges of Al₀.₅Ga₀.₅N, eV": {"over_valence": 2.3, "under_conduction": 1.85}, "at the fixed atoms of charge −1": {"vertical_level_eV": 2.43, "relaxation_energy_eV": 0.6}, "at the fixed atoms of charge −2": {"vertical_level_eV": 1.29, "relaxation_energy_eV": 0.54}, "eV in a cell of twice the area": 1.84}}, {"charges": "−2/−3", "eV": {"HSE06": 2.23, "HISS": 2.7, "TASK": 1.75, "r²SCAN": 1.76}, "against GaN": {"in the gap": ["HSE06", "HISS", "TASK", "r²SCAN"]}, "in_HSE06": {"both_charges_can_be_the_lowest": true, "mass_weighted_distortion_angstrom_root_u": 1.8, "from the edges of GaN, eV": {"over_valence": 2.23, "under_conduction": 0.98}, "from the edges of Al₀.₅Ga₀.₅N, eV": {"over_valence": 2.71, "under_conduction": 1.44}, "at the fixed atoms of charge −2": {"vertical_level_eV": 2.93, "relaxation_energy_eV": 0.69}, "at the fixed atoms of charge −3": {"vertical_level_eV": 1.7, "relaxation_energy_eV": 0.53}, "eV in a cell of twice the area": 2.23}}], "U = E(q+1) + E(q−1) − 2E(q), in eV, by q": {"+3": {"HSE06": 0.75, "HISS": 0.85, "TASK": 0.84, "r²SCAN": 0.77}, "+2": {"HSE06": 0.05, "HISS": -1.04, "TASK": -0.74, "r²SCAN": -0.37}, "+1": {"HSE06": -0.27, "HISS": 0.91, "TASK": 0.35, "r²SCAN": 0.07}, "0": {"HSE06": 0.69, "HISS": 0.53, "TASK": 0.81, "r²SCAN": 0.89}, "−1": {"HSE06": 0.43, "HISS": 0.47, "TASK": 0.44, "r²SCAN": 0.41}, "−2": {"HSE06": 0.41, "HISS": 0.42, "TASK": 0.43, "r²SCAN": 0.41}}, "charge_states": [{"charge": "+4", "formation_energy_eV": {"HSE06": 5.07, "HISS": 4.42, "r²SCAN": 7.48}, "in_HSE06": {"net_spin_moment_mu_B": 1, "atoms": [{"atom": "N69", "bonds_angstrom": {"N78": 1.43, "Ga81": 2.07, "Ga96": 2.153, "Ga53": 2.174}, "bond_angles_degrees": [96.8, 101.2, 101.7, 107.8, 122.6, 123.1], "iao_charge": -0.53, "iao_charge_in_the_clean_stack": -0.85}, {"atom": "N65", "bonds_angstrom": {"N78": 1.432, "Ga85": 2.081, "Ga93": 2.131, "Ga49": 2.175}, "bond_angles_degrees": [96.9, 101.3, 102.2, 108.2, 121.9, 122.9], "iao_charge": -0.53, "iao_charge_in_the_clean_stack": -0.85}, {"atom": "N78", "bonds_angstrom": {"N69": 1.43, "N65": 1.432, "N105": 1.433}, "bond_angles_degrees": [118.1, 118.1, 118.1], "iao_charge": 0.26, "iao_charge_in_the_clean_stack": -0.85}, {"atom": "N105", "bonds_angstrom": {"N78": 1.433, "Ga113": 2.077, "Ga117": 2.08, "Ga126": 2.204}, "bond_angles_degrees": [98.9, 99.1, 102.8, 113.5, 113.5, 125.8], "iao_charge": -0.53, "iao_charge_in_the_clean_stack": -0.85}, {"atom": "Ga62", "bonds_angstrom": {"N34": 1.862, "N39": 1.863, "N41": 1.866}, "bond_angles_degrees": [119.3, 119.3, 120.9], "iao_charge": 0.9, "iao_charge_in_the_clean_stack": 0.86}, {"atom": "Ga82", "bonds_angstrom": {"N70": 1.857, "N74": 1.858, "N98": 1.869}, "bond_angles_degrees": [115.9, 119.0, 120.5], "iao_charge": 0.91, "iao_charge_in_the_clean_stack": 0.85}, {"atom": "Ga87", "bonds_angstrom": {"N67": 1.856, "N75": 1.857, "N103": 1.867}, "bond_angles_degrees": [116.3, 119.1, 119.5], "iao_charge": 0.9, "iao_charge_in_the_clean_stack": 0.85}], "distances_across_the_defect_angstrom": {"N69–N78": 1.43, "N65–N78": 1.43, "N78–N105": 1.43, "N69–N65": 2.45, "N69–N105": 2.45, "N65–N105": 2.46}, "new_bonds_angstrom": {"N65–N78": 1.43, "N69–N78": 1.43, "N78–N105": 1.43}, "broken_bonds_angstrom": {"Ga62–N78": 4.06, "N78–Ga82": 3.92, "N78–Ga87": 3.92}, "largest_move_of_a_host_atom_angstrom": {"within 5 Å": 2.4, "beyond": 0.13}, "hirshfeld_spins": {"N78": 0.41, "N69": 0.11, "N65": 0.11, "N105": 0.1}, "hyperfine_couplings_MHz": [{"atom": "N78", "isotope": "N-14", "isotropic": 62.2, "principal_values": [32.4, 32.4, 121.9]}, {"atom": "Ga81", "isotope": "Ga-69", "isotropic": 70.8, "principal_values": [57.4, 58.5, 96.4]}, {"atom": "Ga85", "isotope": "Ga-69", "isotropic": 66.5, "principal_values": [53.4, 54.4, 91.5]}, {"atom": "N69", "isotope": "N-14", "isotropic": 6.3, "principal_values": [-0.3, 0.3, 19.0]}], "localised_orbitals": [{"eV": -0.83, "spin": "up", "filling": 1.0, "share_on_the_near_atoms": 0.44, "largest_shares": {"N78": 0.14, "N65": 0.08, "N69": 0.08, "N105": 0.07}}, {"eV": 1.08, "spin": "down", "filling": 0.0, "share_on_the_near_atoms": 0.81, "largest_shares": {"N78": 0.32, "N69": 0.09, "N65": 0.09, "N105": 0.09}}, {"eV": 1.69, "spin": "up", "filling": 0.0, "share_on_the_near_atoms": 0.57, "largest_shares": {"Ga87": 0.2, "Ga82": 0.19, "Ga62": 0.08, "N67": 0.04}}, {"eV": 1.77, "spin": "down", "filling": 0.0, "share_on_the_near_atoms": 0.57, "largest_shares": {"Ga87": 0.18, "Ga82": 0.17, "Ga62": 0.07, "N78": 0.07}}], "included_correction_for_periodic_images_eV": 1.4, "near_atoms_angstrom": {"N78": [-0.38, -0.22, 0.16], "N69": [-1.35, 0.64, -0.45], "N65": [-0.13, -1.49, -0.45], "N105": [-0.15, -0.08, 1.56], "Ga93": [1.58, -2.66, 0.05], "Ga126": [1.58, 0.92, 2.5], "Ga96": [-1.53, 2.73, 0.06], "Ga49": [-0.01, -1.77, -2.6], "Ga53": [-1.54, 0.88, -2.6], "Ga113": [-0.05, -1.9, 2.57], "Ga117": [-1.67, 0.91, 2.56], "Ga81": [-3.22, -0.08, 0.04], "Ga85": [-1.7, -2.76, 0.04], "N41": [0.02, 0.01, -3.27], "Ga82": [3.54, -0.17, 0.1], "Ga87": [1.61, 3.16, 0.11], "Ga62": [1.63, 0.95, -3.17], "N98": [3.17, -0.01, 1.93], "N74": [3.16, -1.82, -0.66], "N103": [1.57, 2.76, 1.93], "N75": [0.0, 3.69, -0.65], "N39": [1.61, 2.81, -3.23], "N34": [3.24, 0.0, -3.24], "N70": [4.81, 0.95, -0.66], "N67": [3.21, 3.72, -0.66]}}, "change of HSE06's formation energy in a cell of twice the area, eV": 0.11, "higher_forms_without_the_electronic_search": {"HSE06": [{"eV_higher": 0.1, "net_spin_moment_mu_B": 1, "new_bonds_angstrom": {"N69–N78": 1.38, "N78–N105": 1.27}, "broken_bonds_angstrom": {"Ga62–N78": 3.82, "N78–Ga82": 3.81, "N78–Ga87": 3.07, "N105–Ga113": 2.85}}], "r²SCAN": [{"eV_higher": 0.04, "net_spin_moment_mu_B": 1, "new_bonds_angstrom": {"N65–N78": 1.39, "N65–N105": 1.28}, "broken_bonds_angstrom": {"Ga49–N65": 3.75, "N65–Ga85": 3.76, "N65–Ga93": 3.09, "N105–Ga117": 2.78}}]}}, {"charge": "+3", "formation_energy_eV": {"HSE06": 5.25, "HISS": 4.96, "r²SCAN": 7.07}, "in_HSE06": {"net_spin_moment_mu_B": 0, "atoms": [{"atom": "N69", "bonds_angstrom": {"N78": 1.526, "Ga81": 2.018, "Ga96": 2.088, "Ga53": 2.099}, "bond_angles_degrees": [97.7, 102.5, 103.1, 116.6, 117.0, 117.1], "iao_charge": -0.55, "iao_charge_in_the_clean_stack": -0.85}, {"atom": "N65", "bonds_angstrom": {"N78": 1.531, "Ga85": 2.025, "Ga93": 2.072, "Ga49": 2.099}, "bond_angles_degrees": [97.8, 102.6, 103.3, 116.3, 117.0, 117.0], "iao_charge": -0.55, "iao_charge_in_the_clean_stack": -0.85}, {"atom": "N78", "bonds_angstrom": {"N69": 1.526, "N65": 1.531, "N105": 1.549}, "bond_angles_degrees": [110.9, 111.0, 111.0], "iao_charge": 0.03, "iao_charge_in_the_clean_stack": -0.85}, {"atom": "N105", "bonds_angstrom": {"N78": 1.549, "Ga113": 2.036, "Ga117": 2.037, "Ga126": 2.07}, "bond_angles_degrees": [101.2, 101.4, 103.0, 116.0, 116.4, 116.5], "iao_charge": -0.55, "iao_charge_in_the_clean_stack": -0.85}, {"atom": "Ga62", "bonds_angstrom": {"N41": 1.862, "N34": 1.865, "N39": 1.865}, "bond_angles_degrees": [119.1, 119.2, 120.1], "iao_charge": 0.9, "iao_charge_in_the_clean_stack": 0.86}, {"atom": "Ga82", "bonds_angstrom": {"N74": 1.859, "N70": 1.865, "N98": 1.869}, "bond_angles_degrees": [116.0, 118.4, 119.7], "iao_charge": 0.9, "iao_charge_in_the_clean_stack": 0.85}, {"atom": "Ga87", "bonds_angstrom": {"N75": 1.858, "N67": 1.864, "N103": 1.867}, "bond_angles_degrees": [116.5, 118.3, 118.8], "iao_charge": 0.89, "iao_charge_in_the_clean_stack": 0.85}], "distances_across_the_defect_angstrom": {"N69–N78": 1.53, "N65–N78": 1.53, "N78–N105": 1.55, "N69–N65": 2.52, "N69–N105": 2.53, "N65–N105": 2.54}, "new_bonds_angstrom": {"N65–N78": 1.53, "N69–N78": 1.53, "N78–N105": 1.55}, "broken_bonds_angstrom": {"Ga62–N78": 3.77, "N78–Ga82": 3.65, "N78–Ga87": 3.65}, "largest_move_of_a_host_atom_angstrom": {"within 5 Å": 2.12, "beyond": 0.11}, "localised_orbitals": [{"eV": -0.65, "spin": "both", "filling": 1.0, "share_on_the_near_atoms": 0.54, "largest_shares": {"N78": 0.2, "N69": 0.09, "N65": 0.09, "N105": 0.08}}, {"eV": 2.03, "spin": "both", "filling": 0.0, "share_on_the_near_atoms": 0.57, "largest_shares": {"Ga87": 0.19, "Ga82": 0.18, "Ga62": 0.09, "N78": 0.06}}], "included_correction_for_periodic_images_eV": 0.78, "near_atoms_angstrom": {"N78": [-0.14, -0.08, 0.06], "N65": [-0.11, -1.51, -0.47], "N69": [-1.36, 0.67, -0.46], "N105": [-0.11, -0.06, 1.61], "Ga126": [1.52, 0.89, 2.47], "Ga93": [1.55, -2.64, 0.04], "Ga96": [-1.52, 2.69, 0.04], "Ga49": [0.0, -1.76, -2.55], "Ga53": [-1.53, 0.89, -2.55], "Ga113": [-0.06, -1.87, 2.54], "Ga117": [-1.65, 0.89, 2.54], "Ga81": [-3.17, -0.07, 0.04], "Ga85": [-1.66, -2.71, 0.04], "N41": [0.02, 0.01, -3.26], "Ga82": [3.51, -0.16, 0.1], "Ga87": [1.6, 3.13, 0.11], "Ga62": [1.62, 0.94, -3.11], "N98": [3.16, -0.01, 1.93], "N74": [3.17, -1.82, -0.66], "N103": [1.57, 2.75, 1.93], "N75": [0.0, 3.69, -0.65], "N39": [1.61, 2.8, -3.23], "N34": [3.23, 0.01, -3.23], "N70": [4.8, 0.95, -0.65], "N67": [3.2, 3.71, -0.65]}}, "change of HSE06's formation energy in a cell of twice the area, eV": 0.08, "higher_forms_without_the_electronic_search": {"r²SCAN": [{"eV_higher": 0.03, "net_spin_moment_mu_B": 0, "new_bonds_angstrom": {"N65–N78": 1.56, "N69–N78": 1.55, "N78–N105": 1.59}, "broken_bonds_angstrom": {"Ga62–N78": 3.71, "N78–Ga82": 3.62, "N78–Ga87": 3.62}}, {"eV_higher": 0.09, "net_spin_moment_mu_B": 0, "new_bonds_angstrom": {"N65–N69": 1.55, "N65–N78": 1.56, "N65–N105": 1.58}, "broken_bonds_angstrom": {"Ga49–N65": 3.69, "N65–Ga85": 3.6, "N65–Ga93": 3.6}}, {"eV_higher": 0.25, "net_spin_moment_mu_B": 0, "new_bonds_angstrom": {"N65–N69": 1.39, "N69–N78": 1.39, "N69–N105": 1.32}, "broken_bonds_angstrom": {"Ga53–N69": 3.77, "N69–Ga81": 3.7, "N69–Ga96": 3.72, "N105–Ga117": 2.7}}, {"eV_higher": 0.32, "net_spin_moment_mu_B": 0, "new_bonds_angstrom": {"N65–N69": 1.39, "N65–N78": 1.39, "N65–N105": 1.33}, "broken_bonds_angstrom": {"Ga49–N65": 3.75, "N65–Ga85": 3.69, "N65–Ga93": 3.68, "N105–Ga113": 2.68}}, {"eV_higher": 0.36, "net_spin_moment_mu_B": 0, "new_bonds_angstrom": {"N65–N105": 1.21}, "broken_bonds_angstrom": {"Ga49–N65": 3.87, "N65–Ga85": 3.4, "N65–Ga93": 3.38}}]}}, {"charge": "+2", "formation_energy_eV": {"HSE06": 6.17, "HISS": 6.35, "r²SCAN": 7.42}, "in_HSE06": {"net_spin_moment_mu_B": 1, "atoms": [{"atom": "N69", "bonds_angstrom": {"N105": 1.427, "N78": 1.43, "N65": 1.431}, "bond_angles_degrees": [118.1, 118.2, 118.5], "iao_charge": 0.27, "iao_charge_in_the_clean_stack": -0.85}, {"atom": "N65", "bonds_angstrom": {"N69": 1.431, "Ga93": 2.06, "Ga85": 2.145, "Ga49": 2.156}, "bond_angles_degrees": [96.1, 102.4, 102.7, 108.4, 121.9, 122.2], "iao_charge": -0.54, "iao_charge_in_the_clean_stack": -0.85}, {"atom": "N78", "bonds_angstrom": {"N69": 1.43, "Ga82": 2.056, "Ga87": 2.153, "Ga62": 2.162}, "bond_angles_degrees": [96.1, 102.4, 103.2, 107.7, 122.1, 122.4], "iao_charge": -0.54, "iao_charge_in_the_clean_stack": -0.85}, {"atom": "N105", "bonds_angstrom": {"N69": 1.427, "Ga113": 2.054, "Ga126": 2.057, "Ga117": 2.252}, "bond_angles_degrees": [98.7, 99.1, 104.2, 113.2, 113.3, 125.4], "iao_charge": -0.53, "iao_charge_in_the_clean_stack": -0.85}, {"atom": "Ga53", "bonds_angstrom": {"N33": 1.924, "N48": 1.926, "N41": 1.945}, "bond_angles_degrees": [107.8, 108.1, 111.4], "iao_charge": 0.69, "iao_charge_in_the_clean_stack": 0.85}, {"atom": "Ga81", "bonds_angstrom": {"N77": 1.941, "N73": 1.953, "N97": 1.971}, "bond_angles_degrees": [103.3, 108.8, 109.5], "iao_charge": 0.65, "iao_charge_in_the_clean_stack": 0.85}, {"atom": "Ga96", "bonds_angstrom": {"N68": 1.939, "N75": 1.955, "N112": 1.969}, "bond_angles_degrees": [103.3, 108.4, 108.7], "iao_charge": 0.64, "iao_charge_in_the_clean_stack": 0.85}], "distances_across_the_defect_angstrom": {"N69–N105": 1.43, "N69–N78": 1.43, "N69–N65": 1.43, "N78–N105": 2.45, "N65–N105": 2.45, "N65–N78": 2.46}, "new_bonds_angstrom": {"N65–N69": 1.43, "N69–N78": 1.43, "N69–N105": 1.43}, "broken_bonds_angstrom": {"Ga53–N69": 3.64, "N69–Ga81": 3.59, "N69–Ga96": 3.6}, "largest_move_of_a_host_atom_angstrom": {"within 5 Å": 2.45, "beyond": 0.06}, "hirshfeld_spins": {"N69": 0.42, "N105": 0.1, "N65": 0.1, "N78": 0.1}, "hyperfine_couplings_MHz": [{"atom": "N69", "isotope": "N-14", "isotropic": 67.0, "principal_values": [36.1, 36.1, 128.8]}, {"atom": "Ga93", "isotope": "Ga-69", "isotropic": 82.1, "principal_values": [69.5, 70.5, 106.2]}, {"atom": "Ga82", "isotope": "Ga-69", "isotropic": 78.3, "principal_values": [65.8, 66.9, 102.2]}, {"atom": "N105", "isotope": "N-14", "isotropic": 5.9, "principal_values": [-0.3, 0.3, 17.8]}], "localised_orbitals": [{"eV": -0.47, "spin": "up", "filling": 1.0, "share_on_the_near_atoms": 0.53, "largest_shares": {"Ga96": 0.1, "Ga81": 0.1, "Ga53": 0.08, "N69": 0.07}}, {"eV": -0.34, "spin": "down", "filling": 1.0, "share_on_the_near_atoms": 0.48, "largest_shares": {"Ga96": 0.15, "Ga81": 0.15, "Ga53": 0.12, "N68": 0.05}}, {"eV": -0.06, "spin": "up", "filling": 1.0, "share_on_the_near_atoms": 0.59, "largest_shares": {"N69": 0.16, "N105": 0.07, "N65": 0.07, "N78": 0.07}}, {"eV": 1.85, "spin": "down", "filling": 0.0, "share_on_the_near_atoms": 0.81, "largest_shares": {"N69": 0.36, "N105": 0.09, "N78": 0.09, "N65": 0.09}}], "included_correction_for_periodic_images_eV": 0.37, "near_atoms_angstrom": {"N69": [0.41, -0.24, 0.17], "N78": [1.37, 0.62, -0.44], "N105": [0.17, -0.11, 1.57], "N65": [0.15, -1.51, -0.44], "Ga87": [1.5, 2.72, 0.04], "Ga85": [-1.59, -2.67, 0.04], "Ga117": [-1.6, 0.93, 2.5], "Ga49": [0.0, -1.75, -2.58], "Ga62": [1.51, 0.88, -2.58], "Ga81": [-3.15, 0.12, -0.09], "Ga96": [-1.68, 2.68, -0.09], "Ga126": [1.67, 0.9, 2.55], "Ga113": [0.05, -1.91, 2.55], "N41": [-0.1, 0.05, -3.19], "Ga53": [-1.69, 0.98, -2.55], "Ga82": [3.24, -0.08, 0.04], "Ga93": [1.69, -2.79, 0.04], "N73": [-3.14, -1.76, -0.65], "N97": [-3.15, 0.0, 1.88], "N112": [-1.58, 2.73, 1.88], "N75": [-0.06, 3.63, -0.64], "N33": [-3.22, 0.03, -3.22], "N48": [-1.64, 2.78, -3.22], "N77": [-4.81, 0.95, -0.66], "N68": [-3.22, 3.72, -0.65]}}, "change of HSE06's formation energy in a cell of twice the area, eV": 0.04, "higher_forms_without_the_electronic_search": {"r²SCAN": [{"eV_higher": 0.06, "net_spin_moment_mu_B": 1, "new_bonds_angstrom": {"N65–N69": 1.45, "N65–N78": 1.45, "N65–N105": 1.45}, "broken_bonds_angstrom": {"Ga49–N65": 3.59, "N65–Ga85": 3.54, "N65–Ga93": 3.54}}, {"eV_higher": 0.1, "net_spin_moment_mu_B": 1, "new_bonds_angstrom": {"N65–N78": 1.46, "N78–N105": 1.45}, "broken_bonds_angstrom": {"Ga62–N78": 3.74, "N78–Ga82": 2.95, "N78–Ga87": 3.64}}, {"eV_higher": 0.14, "net_spin_moment_mu_B": 1, "new_bonds_angstrom": {"N65–N78": 1.55, "N69–N78": 1.54, "N78–N105": 1.58}, "broken_bonds_angstrom": {"Ga62–N78": 3.51, "N78–Ga82": 3.44, "N78–Ga87": 3.45}}, {"eV_higher": 0.2, "net_spin_moment_mu_B": 1, "new_bonds_angstrom": {"N65–N78": 1.36, "N65–N105": 1.32}, "broken_bonds_angstrom": {"Ga49–N65": 3.57, "N65–Ga85": 3.52, "N65–Ga93": 3.26, "N105–Ga113": 2.36}}, {"eV_higher": 1.53, "net_spin_moment_mu_B": 1, "new_bonds_angstrom": {"N78–N105": 1.43}, "broken_bonds_angstrom": {"Ga62–N78": 3.58}}, {"eV_higher": 1.79, "net_spin_moment_mu_B": 1, "new_bonds_angstrom": {"N69–N77": 1.69}, "broken_bonds_angstrom": {"N77–Ga90": 2.97}}]}}, {"charge": "+1", "formation_energy_eV": {"HSE06": 7.15, "HISS": 6.71, "r²SCAN": 7.4}, "in_HSE06": {"net_spin_moment_mu_B": 0, "atoms": [{"atom": "N69", "bonds_angstrom": {"Ga96": 1.934, "Ga81": 1.934, "Ga53": 1.951}, "bond_angles_degrees": [115.0, 115.0, 116.3], "iao_charge": -0.58, "iao_charge_in_the_clean_stack": -0.85}, {"atom": "N65", "bonds_angstrom": {"Ga85": 1.934, "Ga93": 1.934, "Ga49": 1.952}, "bond_angles_degrees": [115.0, 115.0, 116.5], "iao_charge": -0.58, "iao_charge_in_the_clean_stack": -0.85}, {"atom": "N78", "bonds_angstrom": {"Ga87": 1.933, "Ga82": 1.934, "Ga62": 1.954}, "bond_angles_degrees": [115.0, 115.1, 116.3], "iao_charge": -0.58, "iao_charge_in_the_clean_stack": -0.85}, {"atom": "N105", "bonds_angstrom": {"Ga126": 1.938, "Ga113": 1.938, "Ga117": 1.939}, "bond_angles_degrees": [115.9, 116.0, 116.0], "iao_charge": -0.58, "iao_charge_in_the_clean_stack": -0.85}], "distances_across_the_defect_angstrom": {"N65–N105": 3.59, "N78–N105": 3.59, "N69–N105": 3.59, "N69–N78": 3.59, "N69–N65": 3.6, "N65–N78": 3.6}, "largest_move_of_a_host_atom_angstrom": {"within 5 Å": 0.25, "beyond": 0.03}, "hirshfeld_spins": {"N65": 0.76, "N78": 0.76, "N69": -0.76, "N105": -0.75}, "localised_orbitals": [{"eV": 1.27, "spin": "up", "filling": 0.0, "share_on_the_near_atoms": 0.8, "largest_shares": {"N105": 0.41, "N69": 0.28}}, {"eV": 1.33, "spin": "down", "filling": 0.0, "share_on_the_near_atoms": 0.82, "largest_shares": {"N65": 0.36, "N78": 0.34}}, {"eV": 1.76, "spin": "up", "filling": 0.0, "share_on_the_near_atoms": 0.82, "largest_shares": {"N69": 0.43, "N105": 0.29}}], "included_correction_for_periodic_images_eV": 0.1, "near_atoms_angstrom": {"N65": [0.0, -2.08, -0.72], "N69": [-1.8, 1.04, -0.72], "N78": [1.8, 1.04, -0.72], "N105": [0.0, 0.0, 2.21], "Ga117": [-1.64, 0.95, 2.61], "Ga93": [1.64, -2.78, 0.02], "Ga82": [3.23, -0.03, 0.02], "Ga113": [0.0, -1.9, 2.61], "N41": [0.0, 0.0, -3.23], "Ga81": [-3.23, -0.03, 0.02], "Ga126": [1.64, 0.95, 2.61], "Ga49": [0.0, -1.84, -2.65], "Ga85": [-1.65, -2.78, 0.02], "Ga96": [-1.59, 2.81, 0.02], "Ga87": [1.59, 2.82, 0.02], "Ga53": [-1.6, 0.92, -2.65], "Ga62": [1.59, 0.92, -2.66]}}, "change of HSE06's formation energy in a cell of twice the area, eV": 0.0, "higher_forms_without_the_electronic_search": {"HSE06": [{"eV_higher": 0.06, "net_spin_moment_mu_B": 4}], "r²SCAN": [{"eV_higher": 0.08, "net_spin_moment_mu_B": 4}, {"eV_higher": 0.5, "net_spin_moment_mu_B": 0, "new_bonds_angstrom": {"N65–N69": 1.55, "N69–N78": 1.55, "N69–N105": 1.59}, "broken_bonds_angstrom": {"Ga53–N69": 3.36, "N69–Ga81": 3.33, "N69–Ga96": 3.34}}, {"eV_higher": 0.56, "net_spin_moment_mu_B": 0, "new_bonds_angstrom": {"N65–N69": 1.56, "N65–N78": 1.56, "N65–N105": 1.59}, "broken_bonds_angstrom": {"Ga49–N65": 3.34, "N65–Ga85": 3.31, "N65–Ga93": 3.31}}, {"eV_higher": 0.68, "net_spin_moment_mu_B": 0, "new_bonds_angstrom": {"N69–N105": 1.21}, "broken_bonds_angstrom": {"Ga53–N69": 3.57, "N69–Ga81": 3.12, "N69–Ga96": 3.13, "N105–Ga117": 2.35}}, {"eV_higher": 0.9, "net_spin_moment_mu_B": 2, "new_bonds_angstrom": {"N65–N69": 1.43, "N69–N78": 1.43}, "broken_bonds_angstrom": {"Ga53–N69": 3.43, "N69–Ga81": 3.57, "N69–Ga96": 3.59}}, {"eV_higher": 1.34, "net_spin_moment_mu_B": 0}, {"eV_higher": 2.05, "net_spin_moment_mu_B": 0, "new_bonds_angstrom": {"N78–N105": 1.29}, "broken_bonds_angstrom": {"Ga62–N78": 3.78, "N78–Ga82": 2.48, "N78–Ga87": 2.62}}, {"eV_higher": 2.35, "net_spin_moment_mu_B": 0, "new_bonds_angstrom": {"N69–N77": 1.69}, "broken_bonds_angstrom": {"N77–Ga90": 2.98}}]}}, {"charge": "0", "formation_energy_eV": {"HSE06": 7.85, "HISS": 7.98, "r²SCAN": 7.45}, "in_HSE06": {"net_spin_moment_mu_B": 3, "atoms": [{"atom": "N69", "bonds_angstrom": {"Ga96": 1.924, "Ga81": 1.924, "Ga53": 1.937}, "bond_angles_degrees": [115.1, 115.1, 116.0], "iao_charge": -0.6, "iao_charge_in_the_clean_stack": -0.85}, {"atom": "N65", "bonds_angstrom": {"Ga93": 1.923, "Ga85": 1.924, "Ga49": 1.937}, "bond_angles_degrees": [115.1, 115.1, 116.0], "iao_charge": -0.6, "iao_charge_in_the_clean_stack": -0.85}, {"atom": "N78", "bonds_angstrom": {"Ga82": 1.924, "Ga87": 1.924, "Ga62": 1.938}, "bond_angles_degrees": [115.1, 115.2, 115.9], "iao_charge": -0.6, "iao_charge_in_the_clean_stack": -0.85}, {"atom": "N105", "bonds_angstrom": {"Ga117": 1.888, "Ga113": 1.888, "Ga126": 1.888}, "bond_angles_degrees": [112.5, 112.5, 112.6], "iao_charge": -0.83, "iao_charge_in_the_clean_stack": -0.85}], "distances_across_the_defect_angstrom": {"N65–N105": 3.43, "N69–N105": 3.44, "N78–N105": 3.44, "N69–N78": 3.57, "N65–N78": 3.57, "N69–N65": 3.57}, "largest_move_of_a_host_atom_angstrom": {"within 5 Å": 0.24, "beyond": 0.02}, "hirshfeld_spins": {"N78": 0.71, "N65": 0.71, "N69": 0.71, "N105": 0.26}, "hyperfine_couplings_MHz": [{"atom": "N78", "isotope": "N-14", "isotropic": 12.4, "principal_values": [0.0, 0.0, 37.1]}, {"atom": "N69", "isotope": "N-14", "isotropic": 12.3, "principal_values": [0.0, 0.0, 37.1]}, {"atom": "N65", "isotope": "N-14", "isotropic": 12.4, "principal_values": [0.0, 0.0, 37.0]}, {"atom": "N105", "isotope": "N-14", "isotropic": 10.9, "principal_values": [6.4, 6.4, 20.0]}], "localised_orbitals": [{"eV": 0.34, "spin": "down", "filling": 1.0, "share_on_the_near_atoms": 0.75, "largest_shares": {"N105": 0.45, "N65": 0.07, "N69": 0.07, "N78": 0.07}}, {"eV": 1.66, "spin": "down", "filling": 0.0, "share_on_the_near_atoms": 0.82, "largest_shares": {"N105": 0.22, "N69": 0.17, "N65": 0.17, "N78": 0.17}}, {"eV": 2.06, "spin": "down", "filling": 0.0, "share_on_the_near_atoms": 0.83, "largest_shares": {"N65": 0.32, "N78": 0.23, "N69": 0.17}}, {"eV": 2.14, "spin": "down", "filling": 0.0, "share_on_the_near_atoms": 0.83, "largest_shares": {"N69": 0.31, "N78": 0.26, "N65": 0.16}}], "included_correction_for_periodic_images_eV": 0.0, "near_atoms_angstrom": {"N105": [0.0, 0.0, 2.04], "N65": [0.0, -2.06, -0.71], "N78": [1.78, 1.03, -0.71], "N69": [-1.79, 1.03, -0.71], "Ga113": [0.0, -1.81, 2.57], "Ga117": [-1.57, 0.91, 2.57], "Ga126": [1.57, 0.91, 2.57], "Ga49": [0.0, -1.83, -2.63], "Ga53": [-1.59, 0.92, -2.63], "Ga82": [3.21, -0.03, 0.03], "Ga93": [1.63, -2.76, 0.03], "Ga62": [1.59, 0.92, -2.63], "Ga85": [-1.63, -2.76, 0.03], "Ga81": [-3.21, -0.03, 0.03], "Ga87": [1.58, 2.8, 0.03], "Ga96": [-1.58, 2.8, 0.03], "N41": [0.0, 0.0, -3.23]}}, "change of HSE06's formation energy in a cell of twice the area, eV": 0.0, "higher_forms_without_the_electronic_search": {"HSE06": [{"eV_higher": 0.12, "net_spin_moment_mu_B": 1}], "r²SCAN": [{"eV_higher": 0.16, "net_spin_moment_mu_B": 1}]}}, {"charge": "−1", "formation_energy_eV": {"HSE06": 9.24, "HISS": 9.78, "r²SCAN": 8.39}, "in_HSE06": {"net_spin_moment_mu_B": 2, "atoms": [{"atom": "N69", "bonds_angstrom": {"Ga81": 1.922, "Ga96": 1.923, "Ga53": 1.932}, "bond_angles_degrees": [115.4, 116.3, 116.4], "iao_charge": -0.58, "iao_charge_in_the_clean_stack": -0.85}, {"atom": "N65", "bonds_angstrom": {"Ga85": 1.923, "Ga93": 1.923, "Ga49": 1.933}, "bond_angles_degrees": [115.5, 116.3, 116.3], "iao_charge": -0.58, "iao_charge_in_the_clean_stack": -0.85}, {"atom": "N78", "bonds_angstrom": {"Ga62": 1.861, "Ga82": 1.862, "Ga87": 1.862}, "bond_angles_degrees": [112.5, 112.7, 112.8], "iao_charge": -0.9, "iao_charge_in_the_clean_stack": -0.85}, {"atom": "N105", "bonds_angstrom": {"Ga117": 1.855, "Ga113": 1.855, "Ga126": 1.866}, "bond_angles_degrees": [113.2, 113.2, 114.3], "iao_charge": -0.9, "iao_charge_in_the_clean_stack": -0.85}], "distances_across_the_defect_angstrom": {"N78–N105": 3.41, "N69–N105": 3.49, "N65–N105": 3.49, "N69–N78": 3.49, "N65–N78": 3.49, "N69–N65": 3.6}, "largest_move_of_a_host_atom_angstrom": {"within 5 Å": 0.26, "beyond": 0.04}, "hirshfeld_spins": {"N65": 0.74, "N69": 0.74}, "hyperfine_couplings_MHz": [{"atom": "N65", "isotope": "N-14", "isotropic": 18.8, "principal_values": [-0.5, -0.4, 57.5]}, {"atom": "N69", "isotope": "N-14", "isotropic": 18.8, "principal_values": [-0.5, -0.3, 57.3]}, {"atom": "N78", "isotope": "N-14", "isotropic": 4.3, "principal_values": [2.4, 2.7, 7.7]}, {"atom": "N105", "isotope": "N-14", "isotropic": 3.5, "principal_values": [1.9, 2.3, 6.1]}], "localised_orbitals": [{"eV": 0.44, "spin": "down", "filling": 1.0, "share_on_the_near_atoms": 0.72, "largest_shares": {"N105": 0.31, "N78": 0.23}}, {"eV": 0.45, "spin": "up", "filling": 1.0, "share_on_the_near_atoms": 0.7, "largest_shares": {"N105": 0.33, "N78": 0.25}}, {"eV": 0.84, "spin": "up", "filling": 1.0, "share_on_the_near_atoms": 0.75, "largest_shares": {"N78": 0.36, "N105": 0.3}}, {"eV": 1.08, "spin": "down", "filling": 1.0, "share_on_the_near_atoms": 0.78, "largest_shares": {"N78": 0.38, "N105": 0.3}}, {"eV": 2.24, "spin": "down", "filling": 0.0, "share_on_the_near_atoms": 0.83, "largest_shares": {"N69": 0.32, "N65": 0.32, "N78": 0.05}}, {"eV": 2.54, "spin": "down", "filling": 0.0, "share_on_the_near_atoms": 0.83, "largest_shares": {"N65": 0.36, "N69": 0.36}}], "included_correction_for_periodic_images_eV": 0.08, "near_atoms_angstrom": {"N78": [1.69, 0.98, -0.69], "N105": [-0.02, -0.01, 2.09], "N69": [-1.8, 1.04, -0.72], "N65": [0.0, -2.08, -0.72], "Ga126": [1.54, 0.89, 2.55], "Ga82": [3.13, 0.02, -0.01], "Ga87": [1.59, 2.71, -0.01], "Ga117": [-1.56, 0.9, 2.58], "Ga113": [0.0, -1.8, 2.58], "Ga62": [1.6, 0.93, -2.54], "Ga53": [-1.57, 0.92, -2.63], "Ga49": [0.01, -1.82, -2.63], "Ga93": [1.64, -2.75, 0.03], "Ga96": [-1.56, 2.8, 0.03], "Ga81": [-3.21, -0.03, 0.04], "Ga85": [-1.63, -2.77, 0.04], "N41": [0.01, 0.01, -3.24]}}, "change of HSE06's formation energy in a cell of twice the area, eV": 0.03, "higher_forms_without_the_electronic_search": {"r²SCAN": [{"eV_higher": 0.64, "net_spin_moment_mu_B": 0}, {"eV_higher": 2.19, "net_spin_moment_mu_B": 0, "new_bonds_angstrom": {"N69–N77": 1.69}, "broken_bonds_angstrom": {"N77–Ga90": 2.96}}, {"eV_higher": 2.44, "net_spin_moment_mu_B": 0, "new_bonds_angstrom": {"N69–Ga117": 2.06, "N105–N133": 1.7}, "broken_bonds_angstrom": {"Ga117–N133": 2.73}}]}}, {"charge": "−2", "formation_energy_eV": {"HSE06": 11.06, "HISS": 12.06, "r²SCAN": 9.73}, "in_HSE06": {"net_spin_moment_mu_B": 1, "atoms": [{"atom": "N69", "bonds_angstrom": {"Ga81": 1.918, "Ga96": 1.92, "Ga53": 1.929}, "bond_angles_degrees": [115.8, 116.0, 117.3], "iao_charge": -0.57, "iao_charge_in_the_clean_stack": -0.85}, {"atom": "N65", "bonds_angstrom": {"Ga85": 1.846, "Ga49": 1.853, "Ga93": 1.853}, "bond_angles_degrees": [112.7, 114.1, 114.2], "iao_charge": -0.91, "iao_charge_in_the_clean_stack": -0.85}, {"atom": "N78", "bonds_angstrom": {"Ga87": 1.847, "Ga82": 1.851, "Ga62": 1.853}, "bond_angles_degrees": [112.9, 114.1, 114.3], "iao_charge": -0.91, "iao_charge_in_the_clean_stack": -0.85}, {"atom": "N105", "bonds_angstrom": {"Ga117": 1.84, "Ga113": 1.848, "Ga126": 1.848}, "bond_angles_degrees": [115.0, 115.5, 115.7], "iao_charge": -0.92, "iao_charge_in_the_clean_stack": -0.85}], "distances_across_the_defect_angstrom": {"N65–N78": 3.46, "N65–N105": 3.48, "N78–N105": 3.48, "N69–N65": 3.52, "N69–N78": 3.52, "N69–N105": 3.54}, "largest_move_of_a_host_atom_angstrom": {"within 5 Å": 0.26, "beyond": 0.07}, "hirshfeld_spins": {"N69": 0.74}, "hyperfine_couplings_MHz": [{"atom": "N69", "isotope": "N-14", "isotropic": 38.4, "principal_values": [-0.5, -0.4, 116.1]}, {"atom": "Ga81", "isotope": "Ga-69", "isotropic": -108.5, "principal_values": [-109.9, -109.6, -106.1]}, {"atom": "Ga96", "isotope": "Ga-69", "isotropic": -105.1, "principal_values": [-106.4, -106.4, -102.6]}, {"atom": "Ga53", "isotope": "Ga-69", "isotropic": -100.7, "principal_values": [-106.0, -102.3, -93.8]}], "localised_orbitals": [{"eV": 1.33, "spin": "up", "filling": 1.0, "share_on_the_near_atoms": 0.77, "largest_shares": {"N105": 0.39, "N78": 0.15, "N65": 0.14}}, {"eV": 1.39, "spin": "down", "filling": 1.0, "share_on_the_near_atoms": 0.77, "largest_shares": {"N105": 0.41, "N78": 0.14, "N65": 0.14}}, {"eV": 1.4, "spin": "up", "filling": 1.0, "share_on_the_near_atoms": 0.78, "largest_shares": {"N65": 0.34, "N78": 0.33}}, {"eV": 1.48, "spin": "down", "filling": 1.0, "share_on_the_near_atoms": 0.79, "largest_shares": {"N65": 0.34, "N78": 0.34}}, {"eV": 2.79, "spin": "down", "filling": 0.0, "share_on_the_near_atoms": 0.83, "largest_shares": {"N69": 0.68}}], "included_correction_for_periodic_images_eV": 0.36, "near_atoms_angstrom": {"N65": [-0.02, -1.99, -0.68], "N78": [1.72, 1.01, -0.69], "N105": [-0.02, 0.01, 2.16], "N69": [-1.81, 1.04, -0.72], "Ga113": [0.0, -1.8, 2.55], "Ga126": [1.55, 0.9, 2.55], "Ga93": [1.55, -2.71, -0.01], "Ga82": [3.13, 0.02, -0.01], "Ga49": [0.0, -1.84, -2.53], "Ga62": [1.59, 0.92, -2.53], "Ga85": [-1.55, -2.74, 0.0], "Ga117": [-1.57, 0.91, 2.59], "Ga87": [1.6, 2.72, -0.01], "Ga53": [-1.56, 0.91, -2.62], "Ga81": [-3.19, -0.05, 0.03], "Ga96": [-1.56, 2.79, 0.03], "N41": [0.01, 0.0, -3.24]}}, "change of HSE06's formation energy in a cell of twice the area, eV": 0.04}, {"charge": "−3", "formation_energy_eV": {"HSE06": 13.29, "HISS": 14.76, "r²SCAN": 11.49}, "in_HSE06": {"net_spin_moment_mu_B": 0, "atoms": [{"atom": "N69", "bonds_angstrom": {"Ga81": 1.84, "Ga96": 1.841, "Ga53": 1.847}, "bond_angles_degrees": [113.9, 113.9, 115.8], "iao_charge": -0.91, "iao_charge_in_the_clean_stack": -0.85}, {"atom": "N65", "bonds_angstrom": {"Ga93": 1.84, "Ga85": 1.841, "Ga49": 1.848}, "bond_angles_degrees": [113.9, 113.9, 115.6], "iao_charge": -0.91, "iao_charge_in_the_clean_stack": -0.85}, {"atom": "N78", "bonds_angstrom": {"Ga82": 1.839, "Ga87": 1.841, "Ga62": 1.848}, "bond_angles_degrees": [113.9, 113.9, 115.8], "iao_charge": -0.91, "iao_charge_in_the_clean_stack": -0.85}, {"atom": "N105", "bonds_angstrom": {"Ga117": 1.836, "Ga126": 1.837, "Ga113": 1.837}, "bond_angles_degrees": [117.2, 117.3, 117.5], "iao_charge": -0.92, "iao_charge_in_the_clean_stack": -0.85}], "distances_across_the_defect_angstrom": {"N69–N78": 3.49, "N65–N78": 3.49, "N69–N65": 3.49, "N65–N105": 3.56, "N69–N105": 3.56, "N78–N105": 3.56}, "largest_move_of_a_host_atom_angstrom": {"within 5 Å": 0.29, "beyond": 0.11}, "localised_orbitals": [{"eV": 0.99, "spin": "both", "filling": 1.0, "share_on_the_near_atoms": 0.71, "largest_shares": {"N105": 0.2, "N69": 0.15, "N78": 0.14, "N65": 0.13}}, {"eV": 1.66, "spin": "both", "filling": 1.0, "share_on_the_near_atoms": 0.77, "largest_shares": {"N105": 0.45, "N69": 0.1, "N78": 0.09}}, {"eV": 1.82, "spin": "both", "filling": 1.0, "share_on_the_near_atoms": 0.79, "largest_shares": {"N65": 0.32, "N78": 0.23, "N69": 0.13}}, {"eV": 1.9, "spin": "both", "filling": 1.0, "share_on_the_near_atoms": 0.78, "largest_shares": {"N69": 0.3, "N78": 0.21, "N65": 0.15}}], "included_correction_for_periodic_images_eV": 0.82, "near_atoms_angstrom": {"N65": [0.0, -2.01, -0.68], "N78": [1.74, 1.01, -0.68], "N69": [-1.74, 1.01, -0.68], "N105": [0.0, 0.0, 2.25], "Ga49": [0.0, -1.82, -2.52], "Ga53": [-1.58, 0.91, -2.52], "Ga62": [1.58, 0.91, -2.52], "Ga113": [0.0, -1.81, 2.55], "Ga117": [-1.57, 0.91, 2.55], "Ga126": [1.57, 0.91, 2.55], "Ga82": [3.13, 0.01, -0.01], "Ga81": [-3.13, 0.01, -0.01], "Ga93": [1.56, -2.73, -0.01], "Ga85": [-1.56, -2.73, -0.01], "Ga87": [1.58, 2.72, -0.01], "Ga96": [-1.58, 2.72, -0.01], "N41": [0.0, 0.0, -3.24]}}, "change of HSE06's formation energy in a cell of twice the area, eV": 0.04}], "to_add_to_HSE06's_formation_energies_eV": {"with Ga from GaN that is in equilibrium with the element N": -1.12}, "agreement_of_the_functionals": {"formation_energies_of_one_sign": "8 of 8"}, "run_times": ["r²SCAN relaxation in our DFT code (320 atoms): 85 s on 16 vCPUs (AMD EPYC).", "search of the defect's forms with the learned potential PET-MAD, 2 runs (319 atoms): 309 to 418 s each on 16 vCPUs (Intel Xeon).", "r²SCAN single point with a search for lower states in our DFT code (320 atoms): 108 s on 32 vCPUs (AMD EPYC).", "r²SCAN rough single points on the proposed forms in our DFT code, 4 runs (319 atoms): 293 to 944 s each on 16 vCPUs (Intel Xeon).", "r²SCAN relaxation in our DFT code, 62 runs (319 atoms): 11 to 51 s each on one H100.", "relaxations with a learned potential, and not DFT, 16 runs (319 atoms): 9 to 21 s each on one shared H100.", "r²SCAN single point with a search for lower states in our DFT code, 10 runs (319 atoms): 14 to 41 s each on one H100.", "HSE06 relaxation in our DFT code (320 atoms): 271 s on 32 vCPUs (AMD EPYC).", "HSE06 single point with a search for lower states in our DFT code (320 atoms): 49 s on one H200.", "HSE06 relaxation in our DFT code, 21 runs (319 to 639 atoms): 20 to 122 s each on one H100.", "HSE06 single point with a search for lower states in our DFT code, 21 runs (319 atoms): 49 to 318 s each on one H100.", "HISS single point with a search for lower states in our DFT code, 8 runs (319 atoms): 63 to 139 s each on one H100.", "HISS single point with a search for lower states in our DFT code (320 atoms): 75 s on one H200.", "TASK single point with a search for lower states in our DFT code, 8 runs (319 atoms): 16 to 54 s each on one H100.", "TASK single point with a search for lower states in our DFT code (320 atoms): 121 s on 32 vCPUs (AMD EPYC).", "HSE06 relaxation in our DFT code (640 atoms): 41 s on one H200."]}